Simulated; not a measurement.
{"molecule": "WF3(OH)", "what": "The cross section and rate for the ionisation of trifluoro(hydroxo)tungsten by electrons, with its polarisability, in the gas", "formula": "HF3OW", "ligands": {"OH": "hydroxo"}, "about": "Each species is calculated as one molecule in vacuum, in its lowest form found. Molecules are chosen to fill series, and some have never been made.", "series": ["The ions of MF3(OH), in the gas", "The ions of WF3X, in the gas", "The ions of WFₙ(OH), in the gas", "The ions of WF₄₋ₙ(OH)ₙ, in the gas"], "method": {"structure": "The lowest form found of the neutral, a singlet, from starts that the learned potential OrbMol-v2 proposed. It was relaxed in ωB97X-D3(BJ), in PySCF.", "cross_section": "The binary-encounter-Bethe (BEB) model of Kim and Rudd (Phys. Rev. A 50, 3954), a formula with no fitted constant, on the binding and kinetic energies of Hartree–Fock orbitals from PySCF 2.15.1. Those are in def2-TZVP. The level with the largest share (99%) of the orbital that ωB97X-D3(BJ)'s ion lacks is moved to ωB97M-V's vertical ionisation energy, as is any that lies above that, and the others keep Hartree–Fock's energies, which are often too deep. The rates depend strongly on those levels, so they're rougher than the peak. It's the total over all the ions that a collision gives, but leaves out excitation followed by autoionisation. Orbitals of like energies are listed together. Atoms beyond Ne have that basis uncontracted, and SBKJC core potentials, after Huo and Kim (Chem. Phys. Lett. 319, 576). Ionisation from those cores is left out.", "on_G₀W₀'s_levels": "The same sum, on ωB97X-D3(BJ)'s orbitals in that basis, with their binding energies from PySCF's G₀W₀ (density-fitted, by analytic continuation), and with no level moved. Each estimates a band of the photoelectron spectrum, without spin–orbit coupling, though beyond about 20 eV a real band often breaks up into satellites. Levels that DFT puts deeper than 40 eV only keep DFT's energies, and are marked so. A level's make-up is Löwdin's, in the free atoms' orbitals.", "dipole_and_polarisability": "ωB97M-V without its VV10 term, in PySCF, with all electrons in x2c-TZVPPall and diffuse functions. The polarisability is the electronic part alone, from the dipole in small static fields."}, "checks_against_measurements": ["On 1 measured peak cross section of a transition metal's compound, BEB on Hartree–Fock's levels is off by 0.30 Å² (2.0%), but that is too few to judge. BEB on G₀W₀'s levels is off by 9.7%.", "The rates, and the cross sections away from the peak, aren't checked.", "On 23 measured first photoelectron bands of transition metals' compounds (mostly closed shells), G₀W₀ is off by a mean of 0.25 eV (2.6%) and at most 0.7 eV, which passes the limit of 5% that was set beforehand. Their deeper levels aren't checked.", "On 16 measured polarisabilities (of hydrides, halides, three metallocenes and OsO4), ωB97M-V is off by a mean of 0.31 Å³ (3.6%), which passes the limit of 6% that was set beforehand, as do its trends. It had no case like this one, so this counts as unchecked."], "vertical_ionisation_energy_eV": {"ωB97M-V": 9.25, "PBE0-D3(BJ)": 9.01, "r²SCAN-D4": 8.78, "B2GP-PLYP-D3(BJ)": 9.06, "CCSD(T)": 9.16}, "Hartree–Fock_orbitals_[binding_eV,kinetic_eV,electrons]": [[10.5, 42.9, 2, "moved to the ionisation energy"], [15.5, 66.2, 2], [16.0, 59.3, 2], [17.2, 86.7, 2], [17.8, 84.0, 6], [18.5, 78.3, 6], [19.6, 70.0, 2], [20.5, 78.4, 2], [21.8, 58.6, 2], [37.3, 76.3, 2], [42.4, 107.2, 4], [43.3, 103.9, 2], [57.5, 50.3, 4], [58.1, 50.6, 2], [98.0, 36.9, 2], [561.2, 794.4, 2], [715.7, 1013.4, 6]], "BEB_cross_section_Å²": {"10 eV": 0.097, "12 eV": 0.369, "15 eV": 0.73, "20 eV": 1.68, "30 eV": 4.23, "50 eV": 6.86, "70 eV": 7.96, "100 eV": 8.43, "200 eV": 7.63, "500 eV": 4.99, "1000 eV": 3.17}, "its_peak": {"eV": 108, "Å²": 8.45}, "BEB_rate_coefficient_for_Maxwellian_electrons_m³_per_s": {"kT = 2 eV": {"value": 1.6e-16, "with_the_methods'_highest_and_lowest_ionisation_energies": [1.6e-16, 2.2e-16]}, "kT = 3 eV": {"value": 1.2e-15, "with_the_methods'_highest_and_lowest_ionisation_energies": [1.2e-15, 1.4e-15]}, "kT = 5 eV": {"value": 7.3e-15, "with_the_methods'_highest_and_lowest_ionisation_energies": [7.3e-15, 8.2e-15]}, "kT = 10 eV": {"value": 4.3e-14, "with_the_methods'_highest_and_lowest_ionisation_energies": [4.3e-14, 4.5e-14]}}, "on_G₀W₀'s_levels": {"G₀W₀_levels_[binding_eV,kinetic_eV,electrons,make-up]": [[8.8, 40.4, 2, "67% W 5d, 26% W 6s"], [13.8, 72.8, 2, "68% O 2p, 30% F 2p"], [14.3, 64.7, 2, "73% O 2p, 20% F 2p"], [14.9, 87.4, 2, "93% F 2p"], [15.4, 83.7, 4, "94% F 2p"], [15.7, 87.8, 2, "93% F 2p"], [16.2, 74.9, 4, "79% F 2p"], [16.3, 83.6, 2, "81% F 2p"], [17.2, 66.1, 2, "66% F 2p, 25% W 5d"], [17.9, 79.5, 2, "79% F 2p"], [19.8, 58.8, 2, "60% O 2p"], [32.2, 77.3, 2, "74% O 2s"], [36.3, 108.8, 4, "92% F 2s"], [37.1, 104.8, 2, "85% F 2s"], [51.1, 50.7, 2, "99% W 5p", "DFT's"], [52.4, 49.9, 4, "95% W 5p", "DFT's"], [87.7, 37.4, 2, "98% W 5s", "DFT's"], [524.8, 793.8, 2, "100% O 1s", "DFT's"], [674.2, 1012.9, 6, "100% F 1s", "DFT's"]], "BEB_cross_section_Å²": {"10 eV": 0.188, "12 eV": 0.503, "15 eV": 0.976, "20 eV": 2.68, "30 eV": 5.7, "50 eV": 8.65, "70 eV": 9.8, "100 eV": 10.2, "200 eV": 9.02, "500 eV": 5.81, "1000 eV": 3.66}, "its_peak": {"eV": 100, "Å²": 10.2}, "BEB_rate_coefficient_for_Maxwellian_electrons_m³_per_s": {"kT = 2 eV": 2.5e-16, "kT = 3 eV": 1.7e-15, "kT = 5 eV": 1.1e-14, "kT = 10 eV": 5.8e-14}, "agreement": "Its first level, at 8.79 eV, is 4% below ωB97M-V's vertical ionisation energy without its spin–orbit shift. Its peak is 21% above that on Hartree–Fock's levels, and its rate at kT = 3 eV is 48% above theirs."}, "in_ωB97M-V": {"dipole_moment_D": 3.26, "mean_polarisability_Å³": 7.14}, "atoms_in_ωB97X-D3(BJ)_Å": "W 0.000 0.000 0.000; F -1.118 -1.430 -0.312; F -0.903 0.956 -1.294; F 0.637 1.583 0.694; O 1.306 -1.015 0.767; H 2.143 -1.477 0.730", "run_times": ["ωB97X-D3(BJ) relaxations of a neutral species, with its vibrations, and its single points in four functionals and with spin–orbit coupling, and its ions at that structure, its Hartree–Fock orbitals and its dipole in small fields, in PySCF (6 atoms): 1,195 s on 4 vCPUs (AMD EPYC).", "ωB97X-D3(BJ) single points of a neutral and its cation, with the neutral's Hartree–Fock orbitals and G0W0 levels, in PySCF (6 atoms): 22 s on 4 vCPUs (AMD EPYC)."]}